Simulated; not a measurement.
{"material": "amorphous Si₇₂P₂₈ oxide", "family": "silicate glasses and oxynitrides", "design": {"base": "Si", "second": "P", "second_percent": 28, "third": null, "third_percent": 0, "fourth": null, "fourth_percent": 0, "nitrogen": 0}, "nominal_atomic_percent": {"O": 68.15, "P": 8.92, "Si": 22.93}, "method": "The learned potential PET-MAD-S 1.6 cooled 6 melts of about 100 atoms (starting temperature 4200 to 4500 K) at 92 to 99 K/ps, with its pressure corrected to DFT's, to 45% of their starting temperature, and then to 300 K in a few ps. r²SCAN+rVV10 then relaxed each glass's atoms and volume at 0 K. Springs kept the hot anions from pairing. So fast a quench leaves more disorder than a real glass has, and the composition may really crystallise or unmix. VASP then calculated the cells in r²SCAN+rVV10 at one k-point, without spin. A cell counts as relaxed if no force is over 0.15 eV/Å. A learned potential proposes how the ions follow a strain or a field, and directions in which it slides are pinned. That can leave one cell's modulus a fifth too high. The moduli are Voigt's averages, an upper bound. Neighbours are counted within 1.32 times the cation's usual distance to its three nearest anions, and their means are over the cations. The mean bond length averages each kind of bond's median. The formation energy is from the elements' crystals and molecules, whose runs had their own cutoff and k-meshes, with no correction. The electrons' responses are plain r²SCAN's. The spectrum is of independent electrons on a finer mesh, with the empty bands raised by HSE06's shift. Tauc's line is fitted where α is 30,000 to 200,000 per cm, and no gap is given where it ends well below the cells' lowest transitions. The index is at 633 nm, from ε∞ in a finite field, with that spectrum's dispersion.", "check_against_measurements": {"summary": "Against measurements on dense films and bulk glasses of oxides and oxynitrides, this method's mean error, and its root-mean-square error in a change, were: density 1% low and 5% (45 cases); Young's modulus 18% low and 21% (29 cases); index 1% high and 3% (34 cases); dielectric constant κ 3% low and 37% (76 cases); Tauc gap 13% low and 23% (31 cases, and 1 with no value). Over amorphous materials of all sorts, they were 1% high and 2% for 50 bond lengths, and 1% high and 13% for 53 coordination numbers. No formation energy or thermal conductivity was compared.", "properties": {"density": {"bar": "met", "least_change_taken_as_resolved": "12%"}, "Young's modulus": {"bar": "missed, with an error in a change of 21% (23% among films), against a bar of 11% and 64% for predicting no change", "least_change_taken_as_resolved": "26%"}, "refractive index": {"bar": "missed, with an error in a change of 4.1% among films, against a bar of 3.5% and 19% for predicting no change", "least_change_taken_as_resolved": "7%"}, "dielectric constant κ": {"bar": "missed, with an error in a change of 37% (45% among films), against a bar of 15% and 90% for predicting no change", "least_change_taken_as_resolved": "57%"}, "Tauc gap": {"bar": "missed, with an error in a change of 23%, against a bar of 9% and 39% for predicting no change", "least_change_taken_as_resolved": "26%"}, "mean bond length": {"bar": "missed, with an error in a change of 2.7% among films, against a bar of 2% and 22% for predicting no change", "least_change_taken_as_resolved": "4%"}, "mean coordination number": {"bar": "missed, with an error in a change of 13% (15% among films), against a bar of 10% and 69% for predicting no change", "least_change_taken_as_resolved": "17%"}}}, "density_g_per_cm3": {"mean": 2.353, "standard_error": 0.033, "cells": 6}, "youngs_modulus_gpa": {"mean": 60.818, "standard_error": 2.897, "cells": 5}, "refractive_index": {"mean": 1.49, "standard_error": 0.009, "cells": 4}, "static_dielectric_constant": {"mean": 4.172, "standard_error": 0.11, "cells": 4}, "tauc_gap_ev": {"mean": 7.748, "standard_error": 0.06, "cells": 4}, "mean_coordination": {"mean": 4.042, "standard_error": 0.013, "cells": 6}, "mean_bond_length_angstrom": {"mean": 1.602, "standard_error": 0.002, "cells": 6}, "formation_energy_ev_per_atom": {"mean": -2.737, "standard_error": 0.009, "cells": 6}, "reuss_lower_bound_on_youngs_modulus_gpa": 51.96, "neighbours": {"O": {"P": {"number": 0.523, "median_distance_angstrom": 1.553}, "Si": {"number": 1.365, "median_distance_angstrom": 1.62}}, "P": {"O": {"number": 3.981, "median_distance_angstrom": 1.553}}, "Si": {"O": {"number": 4.065, "median_distance_angstrom": 1.62}}}, "spectrum": {"note": "Near and below the gap it includes the defect states that so fast a quench leaves.", "photon_energy_ev": [6.7, 7.2, 7.7, 8.2, 8.7, 9.2, 9.7, 10.2, 10.7], "epsilon_2": [0.008, 0.021, 0.046, 0.083, 0.161, 0.312, 0.588, 1.022, 1.49]}, "notes_on_the_results": {"remarks": ["Cell 6 gave no elastic constants. They came out unstable, which this method's noise can cause.", "HSE06's highest filled and lowest empty levels at Γ, which may be a defect's, lie 6.27, 6.36, 6.63, 5.18 eV apart in the cells. It puts the six levels on each side of the gap 1.14 eV further apart, on average, than r²SCAN does.", "Tauc's line is fitted to the cells' mean r²SCAN spectrum of independent electrons, raised by that much, where α is 30,000 to 200,000 cm⁻¹. α first reaches 10,000 cm⁻¹ at 7.65 eV and 100,000 cm⁻¹ at 9.35 eV.", "The cells' own indices are 1.467, 1.506, 1.498, 1.487, and those cells' mean density is 2.359 g/cm³."]}, "run_times": ["melt and quench on the learned potential PET-MAD-S 1.6 (with VASP's single points, to correct its pressure), 6 runs (97 to 104 atoms): 3,441 to 8,738 s each on 4 vCPUs (AMD EPYC, Intel Xeon).", "r²SCAN+rVV10 relaxation in VASP, 6 runs (97 to 104 atoms): 290 to 1,671 s each on 16 vCPUs (AMD EPYC).", "r²SCAN response to a field in VASP, 4 runs (97 to 104 atoms): 707 to 1,726 s each on 16 vCPUs (AMD EPYC, Intel Xeon).", "r²SCAN+rVV10 force constants in VASP, 4 runs (97 to 104 atoms): 410 to 688 s each on 16 vCPUs (AMD EPYC, Intel Xeon).", "r²SCAN+rVV10 elastic constants in VASP, 5 runs (97 to 104 atoms): 600 to 1,339 s each on 16 vCPUs (AMD EPYC, Intel Xeon).", "HSE06 levels in VASP, 4 runs (97 to 104 atoms): 112 to 207 s each on 16 vCPUs (AMD EPYC, Intel Xeon).", "r²SCAN optical spectrum in VASP, 4 runs (97 to 104 atoms): 394 to 848 s each on 16 vCPUs (AMD EPYC, Intel Xeon).", "r²SCAN response to a field in VASP (again, by damped steps, as the Born charges had missed their sum rule) (104 atoms): 2,429 s on 16 vCPUs (AMD EPYC).", "r²SCAN+rVV10 elastic constants in VASP, with no result: 1,233 s on 16 vCPUs (AMD EPYC)."]}